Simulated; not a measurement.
{"formula": "Lu2(CN2)3", "space_group": "R-3c", "property": "refractive index and optical absorption", "method": {"name": "r²SCAN by independent particles, moved to HSE06's gap, without excitons, local fields, phonons or spin–orbit coupling", "program": "dft", "known_error": "In our tests on 54 crystals with direct gaps over 1.2 eV, it missed the refractive index measured below the gap by 3% on average, while Abbe numbers were about a quarter too high, and absorption near the edge was often only half the measured."}, "notes": ["Local fields, which are strong in a molecule or a molecular ion, would lower the index most along its bonds, and can halve the birefringence.", "Coordinates of k are in the reciprocal axes of the conventional cell.", "The remaining notes are on the crystal's structure and ground state.", "The gap in r²SCAN is typically 20 to 30% too narrow, by our tests."], "values": {"refractive_index_at_long_wavelengths": 1.93, "electronic_permittivity": 3.71, "refractive_index_at_589_nm": 1.98, "refractive_index_at_589_nm_by_polarisation": {"across c": 1.74, "along c": 2.38}, "birefringence_at_long_wavelengths": 0.579, "birefringence_at_589_nm": 0.637, "abbe_number": 27, "onset_of_direct_absorption_at_1_per_μm_eV": 5.5, "onset_above_band_gap_eV": 0.08, "onset_of_direct_absorption_at_10_per_μm_eV": 5.5, "direct_absorption_at_589_nm_per_μm": 0, "efficiency_of_an_ideal_solar_cell_0.5_μm_thick_by_direct_absorption_percent": 0.0}, "structure": {"cell": {"a": 6.269, "c": 29.46}, "sites": [["Lu", "12c", 0, 0, 0.1641], ["C", "18e", 0.2965, 0, 0.25], ["N", "36f", 0.0042, 0.4099, 0.9559]], "relaxed_in": "r²SCAN", "starting_structure": "a measured one from the Crystallography Open Database"}, "ground_state": {"method": "r²SCAN", "program": "dft", "energy_above_hull_meV_per_atom": 0, "magnetic_order": "none"}, "notes_on_the_results": {"notes": ["Every transition is moved up by 0.91 eV, which makes the least direct gap 5.50 eV, as in HSE06. The band gap in HSE06 is 5.41 eV, and without phonons nothing is absorbed between the two.", "The transition across r²SCAN's least direct gap, at a point near k = (0.01, 0.37, 1.01), is allowed: its Kane energy 2|p|²/m is 1.40 eV, as a mean over polarisations (0.00 across c and 4.2 along c).", "The polarisations' onsets lie close together: their spread, from where one reaches 1 per μm to where all do, is 0.01 eV.", "Up to 12 eV, the mean ε₂, smoothed, has peaks of 8.3 at 5.9 eV and 5.1 at 7.4 eV.", "The onsets share the error of HSE06's gap. In our tests on crystals other than halides to which it gave 4 to 6 eV, HSE06 missed 14 measured band gaps by 0.4 eV on average, nearly always too narrow, and 28 edges of absorption by as much, either way."]}, "run_times": {"this_property": ["HSE06 single point with band energies (22 atoms, 25 k-points, bands at 7 k-points): 38 s on 16 vCPUs (AMD EPYC).", "r²SCAN single point with independent-particle optics, 2 runs (22 atoms, 49 k-points): 18 s (1 k-point for the optics, 64 empty bands) and 5.7 min (90 empty bands) on 4 vCPUs (AMD EPYC).", "Together these used 34 vCPU-minutes."]}}